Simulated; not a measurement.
{"formula": "Tl3POS3", "space_group": "P6_3", "property": "Bader charges", "method": {"name": "r²SCAN+rVV10, with Bader's analysis of the density", "program": "our DFT code", "known_error": "In our tests on over 100 crystals, our DFT code's and VASP's mean charges of an element differed by 0.01 e in the median, and by about 0.3 e at most, in perchlorates, where our DFT code's match a calculation with all the electrons."}, "notes": ["A Bader charge is not an oxidation state: in a salt it's usually smaller, and in an alloy it also counts how the atoms share the space.", "Our own script averages the atoms' charges, and gives any maximum of the density on a bond between two like atoms of a non-metal or metalloid to those atoms.", "The values leave out spin–orbit coupling.", "The remaining notes are on the crystal's structure and ground state.", "The gap in r²SCAN+rVV10 is typically 20 to 30% too narrow, by our tests.", "With spin–orbit coupling a gap in r²SCAN+rVV10 is usually too narrow, so it needn't be nearer the real one than the gap without."], "values": {"mean_charges_e": {"Tl": 0.65, "P": 2.28, "O": -1.48, "S": -0.91}, "mean_basin_volumes_Å3": {"Tl": 33.1, "P": 7.9, "O": 15.9, "S": 28.2}}, "structure": {"cell": {"a": 8.904, "c": 6.151}, "sites": [["Tl", "6c", 0.0808, 0.3461, 0], ["P", "2b", "1/3", "2/3", 0.3838], ["O", "2b", "1/3", "2/3", 0.134], ["S", "6c", 0.1109, 0.4553, 0.4956]], "relaxed_in": "r²SCAN+rVV10", "starting_structure": "a calculated one, made by putting other elements into a structure from the Materials Project or the Crystallography Open Database and relaxing it with the learned potential PET-OMat"}, "ground_state": {"method": "r²SCAN+rVV10", "program": "our DFT code", "energy_above_hull_meV_per_atom": 38, "magnetic_order": "none"}, "run_times": {"this_property": ["Our DFT code, r²SCAN+rVV10 single point with Bader charges (16 atoms, 150 k-points): 15 s on 16 vCPUs (Intel Xeon)."]}}